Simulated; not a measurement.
{"formula": "TaNb6", "space_group": "I4/mmm", "property": "electric field gradients and quadrupole couplings", "method": {"name": "r²SCAN", "program": "dft", "known_error": "In our tests on 74 crystals, 83 quadrupole couplings of various elements lay typically 10% from the measured ones, and within 25% four times in five, though small ones can be far off."}, "notes": ["Spin–orbit coupling is left out, which can move the gradients at and beside Ta. In our tests it moved some heavy elements' by next to nothing, and Bi's in Bi₂Se₃ by over half."], "caution": "Some of these results are doubtful; see the notes after them.", "values": {"sites": null}, "structure": {"cell": {"a": 3.3, "c": 23.161}, "sites": [["Ta", "2a", 0, 0, 0], ["Nb", "4e", 0, 0, 0.1428], ["Nb", "4e", 0, 0, 0.2857], ["Nb", "4e", 0, 0, 0.4282]], "relaxed_in": "r²SCAN", "starting_structure": "a guess, made by putting other elements into another crystal's structure, and relaxing or resizing it with learned potentials"}, "ground_state": {"method": "r²SCAN", "program": "dft", "energy_above_hull_meV_per_atom": 2, "magnetic_order": "none"}, "notes_on_the_results": {"notes": ["The gradients are for atoms at rest. Vzz is the tensor's principal value of largest size, in 10²¹ V/m², and η its asymmetry. C_Q is the size of eQVzz/h, for ⁹³Nb, which has spin 9/2 and Q = −320 mb (Stone, IAEA, INDC(NDS)-0833, 2021). A site's number counts its element's sites in the structure's order. None is given as a value, since a gradient at Nb didn't settle.", "At Nb1, Vzz = −0.57 along c and η = 0, so ⁹³Nb has C_Q = 4.41 MHz and its highest NQR line at 0.734 MHz. A coarser mesh of k-points changes it by 18%.", "The gradient at Nb2 didn't settle, since its Vzz of about +0.03 changes by 0.09 on a coarser mesh of k-points.", "At Nb3, Vzz = +0.22 along c and η = 0, so ⁹³Nb has C_Q = 1.71 MHz and its highest NQR line at 0.285 MHz. A coarser mesh of k-points changes it by 18%.", "By Löwdin's projections, Nb1's d orbitals hold 4.36 electrons, and dxy + dx²−y² − (dxz + dyz)/2 − dz² is +0.02, with z along the axis of Vzz; Nb3's d orbitals hold 4.38 electrons, and dxy + dx²−y² − (dxz + dyz)/2 − dz² is 0.00, with z along the axis of Vzz. These counts move charge from anions to cations, so they compare only between sites with like neighbours, and to about 0.03 electron. A positive imbalance makes Vzz more positive, but uneven p orbitals, which aren't counted, often outweigh it.", "Vzz at other sites: Ta +2.39.", "At another element's site that isn't called unsure, a coarser mesh of k-points may change the gradient by up to a quarter, or by 0.04 × 10²¹ V/m² where it is small."]}, "run_times": {"this_property": ["r²SCAN single point with electric field gradients (7 atoms, 3,125 k-points): 9 s on 16 vCPUs (AMD EPYC).", "r²SCAN single point with electric field gradients (7 atoms, 1,600 k-points): 12 s on 4 vCPUs (AMD EPYC).", "r²SCAN single point (7 atoms, 675 k-points): 8 s on 4 vCPUs (AMD EPYC).", "Together these used 3.7 vCPU-minutes."]}}